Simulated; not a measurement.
{"formula": "NbPd15Zn4", "space_group": "P4/mmm", "property": "relaxed structure and formation energy", "method": {"name": "r²SCAN", "program": "dft", "known_error": "On alloys and other crystals with few anions or none in our tests, it missed measured formation enthalpies by 0.05 eV per atom and volumes by 1.5% on average. Its competing phases and elements may have used any of our builds. Put on one zero, their energies agreed within 0.13 meV per atom in nine of ten, but about one magnetic run in fifty ended in another state."}, "notes": ["A learned potential took the relaxation's first steps, and DFT finished it. No distortion of lower symmetry was looked for, except any that an order of spins or orbitals brings, so the crystal may be unstable against one.", "The hull is built from a list of measured and predicted phases of these elements, in the same method. Most of those were relaxed by a learned potential and then loosely by DFT, which in a few left the potential's cell as it was.", "In our tests the cohesive energies of 22 transition metals missed by 0.4 eV per atom on average, and a compound carries its elements' errors in proportion.", "The states at the Fermi level are averaged over about 0.1 eV.", "A label such as Pd1 counts that element's sites, in the structure's order.", "The formation energy is relative to bcc Nb, fcc Pd (ferromagnetic in r²SCAN, unlike the real metal; the moments lower that metal by about 10 meV per Pd atom) and hcp Zn.", "Our list of phases has no other structure of this formula, so none was compared."], "structure": {"cell": {"a": 3.896, "c": 19.357}, "sites": [["Nb", "1a", 0, 0, 0], ["Pd", "1c", 0.5, 0.5, 0], ["Pd", "2e", 0, 0.5, 0.5], ["Pd", "2h", 0.5, 0.5, 0.201], ["Pd", "2h", 0.5, 0.5, 0.4013], ["Pd", "4i", 0, 0.5, 0.1001], ["Pd", "4i", 0, 0.5, 0.3018], ["Zn", "2g", 0, 0, 0.2043], ["Zn", "2g", 0, 0, 0.4001]], "relaxed_in": "r²SCAN", "before_relaxation": {"source": "a calculated one from the Alexandria database", "space_group": "P4/mmm", "cell": {"a": 3.938, "c": 19.515}, "sites": [["Nb", "1a", 0, 0, 0], ["Pd", "1c", 0.5, 0.5, 0], ["Pd", "2e", 0, 0.5, 0.5], ["Pd", "2h", 0.5, 0.5, 0.2008], ["Pd", "2h", 0.5, 0.5, 0.4013], ["Pd", "4i", 0, 0.5, 0.1], ["Pd", "4i", 0, 0.5, 0.3015], ["Zn", "2g", 0, 0, 0.2039], ["Zn", "2g", 0, 0, 0.4001]]}}, "values": {"formation_energy_eV_per_atom": -0.363, "energy_above_hull_meV_per_atom": 54, "cohesive_energy_eV_per_atom": 4.05, "band_gap_eV": 0.0, "states_at_fermi_level_per_eV_per_atom": 0.89, "unenhanced_sommerfeld_coefficient_mJ_per_K2_per_mol_of_atoms": 2.09, "density_g_per_cm3": 11.03, "volume_Å3_per_atom": 14.69, "magnetic_order": "none", "dimensions_of_bonding": 3, "is_polar": false, "nearest_neighbours_Å": {"Pd–Zn": 2.71, "Pd–Pd": 2.73, "Nb–Pd": 2.75}, "neighbours": {"Nb": "12 Pd at 2.75 Å [cuboctahedron]", "Pd1": "8 Pd at 2.75 Å and 4 Nb at 2.75 Å [cuboctahedron]", "Pd2, Pd3 and Pd4": "8 Pd at 2.73 to 2.76 Å and 4 Zn at 2.74 to 2.76 Å [cuboctahedron]", "Pd5": "2 Nb at 2.75 Å, 8 Pd (6 at 2.75 and 2 at 2.76 Å) and 2 Zn at 2.80 Å [cuboctahedron]", "Pd6": "4 Zn (2 at 2.71 and 2 at 2.72 Å) and 8 Pd (2 at 2.74, 4 at 2.75 and 2 at 2.76 Å) [cuboctahedron]", "Zn1 and Zn2": "12 Pd at 2.71 to 2.80 Å [cuboctahedron]"}, "shortest_distances_of_other_pairs_Å": {"Zn–Zn": 3.79, "Nb–Nb": 3.9, "Nb–Zn": 3.96}, "lowest_mixture_of_other_formulas": [{"formula": "Pd2Zn", "space_group": "Pnma", "share_of_atoms": 0.562, "formation_energy_eV_per_atom": -0.48, "structure_is_from": "the Materials Project"}, {"formula": "NbPd8", "space_group": "I4/mmm", "share_of_atoms": 0.338, "formation_energy_eV_per_atom": -0.299, "structure_is_from": "OQMD"}, {"formula": "NbPd6Zn", "space_group": "P4/mmm", "share_of_atoms": 0.1, "formation_energy_eV_per_atom": -0.453, "structure_is_from": "Alexandria"}], "energy_above_that_mixture_meV_per_atom": 54}, "notes_on_the_results": {"notes": ["No lower state came from starting with parallel or opposed spins."]}, "run_times": {"relaxation_and_ground_state": ["The learned potential PET-MAD, first guess at the structure, which DFT may not use (20 atoms): 18 s on 4 vCPUs (Intel Xeon).", "r²SCAN single point, 3 runs (20 atoms): from 25 s (128 k-points, light settings) to 90 s (36 k-points, spin-polarised) on 4 vCPUs (Intel Xeon), summing to 2.4 min.", "r²SCAN single point, 19 runs: from 11 s to 43 s (both of those: 20 atoms, 128 k-points, spin-polarised, light settings) on 16 vCPUs (Intel Xeon), summing to 7.5 min.", "r²SCAN relaxation (20 atoms, 128 k-points, 5 steps): 12 s on 16 vCPUs (Intel Xeon).", "r²SCAN single point with band energies (20 atoms, 144 k-points, bands at 111 k-points): 28 s on 16 vCPUs (Intel Xeon).", "Together these used 2.4 vCPU-hours."]}}